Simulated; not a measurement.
{"formula": "InSn4As5", "space_group": "R3m", "property": "relaxed structure and formation energy", "method": {"name": "r²SCAN+rVV10", "program": "dft", "known_error": "On layered crystals in our tests, it missed measured formation enthalpies by 0.08 eV per atom and volumes by 1.9% on average. Its competing phases and elements may have used any of our builds. Put on one zero, their energies agreed within 0.13 meV per atom in nine of ten, but about one magnetic run in fifty ended in another state."}, "notes": ["A learned potential took the relaxation's first steps, and DFT finished it. No distortion of lower symmetry was looked for, except any that an order of spins or orbitals brings, so the crystal may be unstable against one.", "The values with spin–orbit coupling rest on a further run, with no atom moved. All the others leave it out.", "The hull is built from a list of measured and predicted phases of these elements, in the same method. Most of those were relaxed by a learned potential and then loosely by DFT, which in a few left the potential's cell as it was.", "A label such as Sn1 counts that element's sites, in the structure's order.", "Our list of phases has no other structure of this formula, so none was compared."], "caution": "Some of these results are doubtful; see the notes after them.", "values": {"formation_energy_eV_per_atom": -0.041, "energy_above_hull_meV_per_atom": 106, "cohesive_energy_eV_per_atom": 3.22, "band_gap_eV": 0.39, "gap_is_direct": false, "least_direct_gap_eV": 0.49, "density_g_per_cm3": 4.98, "volume_Å3_per_atom": 32.18, "magnetic_order": "none", "formation_energy_with_spin_orbit_eV_per_atom": -0.039, "band_gap_with_spin_orbit_eV": 0.36, "least_direct_gap_with_spin_orbit_eV": 0.45, "dimensions_of_bonding": 2, "is_polar": true, "nearest_neighbours_Å": {"In–As": 2.59, "Sn–As": 2.6}, "neighbours": {"In": "4 As (1 at 2.59 and 3 at 2.60 Å) [InAs₄ tetrahedron, angles 105 to 114°]", "Sn1 and Sn2": "4 As at 2.60 to 2.65 Å [SnAs₄ tetrahedron, angles 102 to 116°]", "Sn3 and Sn4": "3 As at 2.71 to 2.72 Å [SnAs₃ trigonal pyramid]", "As1": "4 Sn (1 at 2.61 and 3 at 2.72 Å)", "As2": "3 In at 2.60 Å and 1 Sn at 2.60 Å", "As3 and As4": "3 Sn at 2.65 Å", "As5": "1 In at 2.59 Å and 3 Sn at 2.71 Å"}, "lowest_mixture_of_other_formulas": [{"formula": "SnAs", "space_group": "I4mm", "share_of_atoms": 0.8, "formation_energy_eV_per_atom": -0.094, "structure_is_by_analogy": true}, {"formula": "InAs", "space_group": "F-43m", "share_of_atoms": 0.2, "formation_energy_eV_per_atom": -0.36, "structure_is_from": "the Materials Project"}], "energy_above_that_mixture_meV_per_atom": 106}, "structure": {"cell": {"a": 4.119, "c": 65.685}, "sites": [["In", "3a", 0, 0, 0], ["Sn", "3a", 0, 0, 0.1947], ["Sn", "3a", 0, 0, 0.3887], ["Sn", "3a", 0, 0, 0.6074], ["Sn", "3a", 0, 0, 0.8017], ["As", "3a", 0, 0, 0.155], ["As", "3a", 0, 0, 0.3492], ["As", "3a", 0, 0, 0.546], ["As", "3a", 0, 0, 0.7399], ["As", "3a", 0, 0, 0.9606]], "relaxed_in": "r²SCAN+rVV10", "before_relaxation": {"source": "a calculated one from the Alexandria database", "space_group": "R3m", "cell": {"a": 4.201, "c": 66.32}, "sites": [["In", "3a", 0, 0, 0], ["Sn", "3a", 0, 0, 0.1952], ["Sn", "3a", 0, 0, 0.3887], ["Sn", "3a", 0, 0, 0.6073], ["Sn", "3a", 0, 0, 0.8021], ["As", "3a", 0, 0, 0.1552], ["As", "3a", 0, 0, 0.3489], ["As", "3a", 0, 0, 0.5464], ["As", "3a", 0, 0, 0.7399], ["As", "3a", 0, 0, 0.9603]]}}, "notes_on_the_results": {"notes": ["With a gap as narrow as this crystal's, r²SCAN+rVV10 can put the wrong valley lowest, as it does in Ge.", "Through its 4 As, In shares corners with 6 In (In–As–In 105°) and 6 Sn. Through its 3 to 4 As, each Sn shares corners with 0 to 3 In and 6 to 9 Sn (Sn–As–Sn 99 to 119°).", "The strongest bonds, judged by their lengths, form layers, and the shortest contact between those is Sn–As at 4.03 Å.", "The formation energy is relative to fcc In, grey Sn and grey As.", "No moments survive from a start with parallel spins.", "The band gap is indirect, from a point near k = (0.06, 0.06, 0) to Γ. At their nearest, the two edges' k-points lie 0.18 Å⁻¹ apart. The least direct gap lies at Γ. Here k is in the reciprocal axes of the conventional cell.", "In r²SCAN+rVV10, a gap as narrow as this crystal's is often half the real one, or less."]}, "run_times": {"relaxation_and_ground_state": ["The learned potential PET-MAD, first guess at the structure, which DFT may not use (10 atoms): 10 s on 4 vCPUs (AMD EPYC).", "r²SCAN+rVV10 single point, 2 runs (10 atoms, 49 k-points): 10 s and 18 s (spin-polarised) on 4 vCPUs (AMD EPYC).", "r²SCAN+rVV10 relaxation (10 atoms, 49 k-points, 8 steps): 39 s on 4 vCPUs (AMD EPYC).", "r²SCAN+rVV10 relaxation (10 atoms, 169 k-points, 2 steps): 9 s on 16 vCPUs (AMD EPYC).", "r²SCAN+rVV10 single point with band energies (10 atoms, 100 k-points, bands at 49 k-points): 11 s on 16 vCPUs (AMD EPYC).", "r²SCAN+rVV10 single point with band energies, 2 runs (10 atoms, 100 k-points): 18 s (bands at 8 k-points) and 20 s (bands at 11 k-points) on 4 vCPUs (AMD EPYC).", "r²SCAN+rVV10+SOC single point with band energies (10 atoms, 49 k-points, bands at 9 k-points): 12 s on 16 vCPUs (AMD EPYC).", "Together these used 16 vCPU-minutes."]}}